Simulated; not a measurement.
{"formula": "BaSrZnAs2", "space_group": "Cmc2_1", "property": "large polarons", "method": {"name": "r²SCAN+rVV10, by Fröhlich's model and Feynman's solution of it, from the band masses, the Born charges and the vibrations at Γ, with the response to a field in r²SCAN", "program": "dft", "known_error": "In our tests on six simple semiconductors and halides, the electrons' coupling lay within 20% of the value that follows from measurements in five (listed by Devreese, arXiv:cond-mat/0004497) and was half of it in CuCl (whose measured phonon we took from memory), and holes, edges of d or f bands and compounds of Pb, Bi or Po weren't tested."}, "notes": ["Spin–orbit coupling is left out. Where an edge is made of the levels of As, other than s levels, it can change that carrier's mass severalfold, and the other values change with the mass.", "Masses are in electron masses, at the polar phonons' energy from each band edge, and α is the Fröhlich coupling. The model leaves out short-range forces, which can trap a carrier whatever its α.", "Here k is in the reciprocal vectors of the cell that is given."], "caution": "Some of these results are doubtful; see the notes after them.", "values": {"electron_frohlich_coupling": null, "electron_polaron_binding_meV": null, "electron_polaron_mass_m_e": null, "hole_frohlich_coupling": 0.753, "hole_polaron_binding_meV": 17, "hole_polaron_mass_m_e": 0.37, "mean_longitudinal_polar_phonon_meV": 22}, "structure": {"cell": {"a": 4.407, "b": 17.105, "c": 7.53}, "sites": [["Ba", "4a", 0, 0.2059, 0], ["Sr", "4a", 0, 0.0292, 0.3151], ["Zn", "4a", 0, 0.4111, 0.1651], ["As", "4a", 0, 0.1594, 0.5867], ["As", "4a", 0, 0.4416, 0.5227]], "relaxed_in": "r²SCAN+rVV10", "starting_structure": "a guess, made by putting other elements into another crystal's structure, and relaxing or resizing it with learned potentials"}, "ground_state": {"method": "r²SCAN+rVV10", "program": "dft", "energy_above_hull_meV_per_atom": 0, "magnetic_order": "none"}, "notes_on_the_results": {"notes": ["ε∞ is 9.48 and ε₀ is 17.3, and 1/ε∞ − 1/ε₀, as a mean over directions, is 0.0475. The longitudinal polar modes that screen most lie between 15 and 26 meV.", "Electrons, at Γ: the conductivity mass is 0.17, and α uses ⟨√m⟩² = 0.17. Summed over the polar modes, α is 0.49, and with a mean phonon of 22 meV the length √(ħ/2mω) is 31.4 Å. The polaron is bound by 11.0 meV, and its mass is 0.19. None of these numbers for the electrons counts as a value, since in r²SCAN+rVV10 another valley at the zone-boundary point k = (0, 1, 0), or a flat stretch of the band, lies within 0.05 eV of their edge, and the model leaves that out.", "Holes, at Γ: the conductivity mass is 0.31, and α uses ⟨√m⟩² = 0.39. Summed over the polar modes, α is 0.75, and with a mean phonon of 22 meV the length √(ħ/2mω) is 21.2 Å. The polaron is bound by 16.7 meV, and its mass is 0.37. With the band's anisotropy, the coupling is taken to add to the polaron's mass as α = 0.95 would in a round band. By direction and band, the masses run from about 0.13 to 1.0 or more, so one mass stands for them only roughly.", "With so narrow a calculated gap, ε∞ and a light band's mass can be far off, and the polarons' values with them.", "The remaining notes are on the crystal's structure and ground state.", "At its size, the gap in r²SCAN+rVV10 is typically 20 to 40% too narrow, by our tests, and can be under half the real one."]}, "run_times": {"this_property": ["r²SCAN+rVV10 finite-difference Γ-point phonons with their ground state (10 atoms, 80 k-points): 93 s on 16 vCPUs (AMD EPYC).", "r²SCAN DFPT permittivity and Born charges with their ground state (10 atoms, 80 k-points, 640-point k-mesh for the density and further k-points of its own for the field's response): 2.4 min on 16 vCPUs (AMD EPYC).", "r²SCAN+rVV10 single point with band energies (10 atoms, 80 k-points, bands at 56 k-points): 13 s on 16 vCPUs (AMD EPYC).", "r²SCAN+rVV10 single point with band energies, 3 runs (10 atoms, 80 k-points, bands at 4 k-points): 15 to 17 s each on 4 vCPUs (AMD EPYC), summing to 47 s.", "Together these used 70 vCPU-minutes."]}}